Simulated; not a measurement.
{"formula": "PtCu", "space_group": "R-3m", "property": "vacancy", "of": {"defect": "Cu vacancy", "charge": 0}, "method": {"name": "r²SCAN supercell, relaxed in a fixed cell", "program": "dft", "known_error": "In 25 pure metals the vacancy's energy was 0.3 eV from the measured one on average and up to 1.1 eV off; no alloy or metallic compound was checked, and of magnetic compounds only two oxides, whose O vacancies were 0.3 and 0.9 eV too high."}, "notes": ["It is in a supercell of 48 atoms that repeats every 9.4 Å.", "In the compound the chemical potential of Cu is at most its element's, and wherever it is lower, the vacancy costs less by as much.", "The values leave out spin–orbit coupling."], "caution": "The crystal's structure or ground state is in some doubt; see the notes after the results.", "structure": {"cell": {"a": 2.72, "c": 12.748}, "sites": [["Pt", "3a", 0, 0, 0], ["Cu", "3b", 0, 0, 0.5]], "relaxed_in": "r²SCAN", "starting_structure": "a calculated one from the Materials Project"}, "values": {"formation_energy_with_its_atom_put_in_its_element_eV": 1.03, "the_same_with_no_atom_moved_eV": 1.06, "element_as": "fcc Cu (space group Fm-3m)", "change_of_net_moment_muB": 0.0}, "ground_state": {"method": "r²SCAN", "program": "dft", "energy_above_hull_meV_per_atom": 0, "magnetic_order": "none"}, "notes_on_the_results": {"notes": ["Relaxing moves the nearest atoms: 6 Pt by 0.03 Å inwards on average; 6 Cu by 0.01 Å inwards on average.", "A learned potential (PET-OMat) gave DFT its first guess, and found no other low minimum by pushing the atoms around this vacancy.", "The remaining notes are on the crystal's structure and ground state.", "Learned potentials relaxed some other structures of this formula and put them higher, and DFT didn't calculate them, so one may still be lower."]}, "run_times": {"this_property": ["The learned potential PET-OMat, relaxations of a supercell with a vacancy (47 atoms, 1 defect position): 28 s on 16 vCPUs (AMD EPYC).", "r²SCAN relaxation in a fixed cell, 2 runs (3×3×3 k-mesh): 28 s (48 atoms, 3 steps) and 29 s (47 atoms, 4 steps) on 16 vCPUs (AMD EPYC).", "r²SCAN single point, 4 runs (47 atoms): from 29 s (3×3×3 k-mesh) to 3.0 min (6×6×6 k-mesh) on 16 vCPUs (AMD EPYC), summing to 5.2 min.", "r²SCAN single point, 2 runs (2 atoms): 4 s (648 k-points) and 20 s (5,184 k-points) on 4 vCPUs (AMD EPYC).", "Together these used 1.8 vCPU-hours.", "Its runs, timed or not, include those on the perfect crystal, but not any shared ones behind its element's energy."]}}